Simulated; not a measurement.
{"formula": "Mg2Au2Sn", "space_group": "P4/mbm", "property": "optical response and colour of a metal", "method": {"name": "r²SCAN", "program": "dft", "known_error": "In our tests on 21 metals, its reflectance near 633 nm missed the measured one by 4 percentage points in the median, but by 19 to 28 in copper, TiN and AuAl₂, and in an earlier test by 38 in VN."}, "notes": ["The spectrum is that of independent particles, without local fields or spin–orbit coupling. The free electrons' damping isn't calculated, but taken as 0.1 eV. The transitions between bands are smeared by 0.1 eV, and their lifetimes, which would smooth peaks and dips, are left out.", "A reflectance is a flat surface's at normal incidence, and the colour is that of its mirror reflection in daylight. They and ε are means over polarisations. The film is free-standing and has that mean ε, and the sunlight is AM1.5G. The sphere is far smaller than the wavelength, and a value for a range is a mean over photon energy. The dip is the lowest clear local minimum from 390 to 750 nm, and its place is only rough.", "r²SCAN puts the filled d bands of Au too high, so any transitions from them begin too low, in a true metal by some tenths of an eV.", "The lowest plasmon is taken as the first energy at which ε₁ rises through zero with an ε₂ under 2, or under 5 if that zero is sharp. The strongest peak of energy loss can lie far higher. Over 8 eV ε₁ often grazes zero, so the plasmon can be many eV wide, and another zero could have counted. Its energy hasn't been tested against measurement."], "values": {"unscreened_plasma_energy_of_free_electrons_eV": 6.99, "least_unscreened_plasma_energy_over_polarisations_eV": 6.82, "polarisation_of_plasmon_and_onset": "none, as they are those of the mean ε", "lowest_plasmon_eV": 11.12, "interband_onset_eV": null, "reflectance_percent": {"450 nm": 77, "550 nm": 77, "633 nm": 75, "650 nm": 76}, "permittivity_at_633_nm": {"ε1": -21, "ε2": 22}, "dip_in_reflectance": {"wavelength_nm": 630, "reflectance_percent": 75}, "interband_ε2": {"0.5 eV": 157, "0.75 eV": 75, "1 eV": 38, "1.25 eV": 27, "1.5 eV": 27, "2 eV": 21, "3 eV": 7.5, "5 eV": 3.3}, "plasmonic_quality_−ε1/ε2_at_633_nm": 0.93, "colour_CIELAB": {"L*": 90, "a*": -1, "b*": 0, "C*": 1}, "sunlight_absorbed_by_an_opaque_piece_percent": 19, "daylight_through_a_10_nm_film_percent": 17, "width_of_hyperbolic_range_eV": 0.0, "absorption_of_a_small_sphere_in_water_um2_per_um3": {"400 to 700 nm": 9.3, "700 to 1350 nm": 2.4}, "mean_interband_ε2_from_800_to_2500_nm": 54}, "structure": {"cell": {"a": 7.747, "c": 3.249}, "sites": [["Mg", "4g", 0.1594, 0.6594, 0], ["Au", "4h", 0.3641, 0.8641, 0.5], ["Sn", "2b", 0, 0, 0.5]], "relaxed_in": "r²SCAN", "starting_structure": "a calculated one from the Alexandria database"}, "ground_state": {"method": "r²SCAN", "program": "dft", "energy_above_hull_meV_per_atom": 90, "magnetic_order": "none"}, "notes_on_the_results": {"notes": ["The free electrons' plasma energy is 6.99 eV (6.8 across c and 7.3 along c). With the transitions between bands, the lowest plasmon lies at 11.12 eV, where the mean ε₁ rises through zero and ε₂, with the free electrons' part, is 1.3.", "The mean ε₂ of the transitions between bands is already over 1 at 0.3 eV, the lowest energy that is looked at, so no onset is given. A clear window, in which it stays under 1 just above the plasmon, is looked for only where the plasmon lies under 5 eV.", "At 633 nm, depending on the polarisation, it reflects 74% across c and 79% along c, a contrast of 5 points.", "The absorption of a small sphere of it in water has no strong, clear peak between 0.5 and 5 eV, but rises to 150 μm² per μm³ by 5 eV. The sphere's plasmon needs ε₁ near −3.5 and a small ε₂."]}, "run_times": {"this_property": ["r²SCAN single point with independent-particle optics (10 atoms, 288 k-points, 144-point k-mesh for the optics, 132 bands, k·p interpolation between the k-points): 81 s on 4 vCPUs (Intel Xeon)."]}}